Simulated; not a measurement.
{"reaction": "BPh3 → BPh2 + Ph", "what": "Loss of Ph from triphenylborane as a radical, in the gas", "ligands": {"Ph": "phenyl"}, "about": "Each species is calculated as one uncharged molecule in vacuum, in its lowest form found, whatever its form in a real solid, liquid or vapour. Molecules are chosen to fill series, and some have never been made.", "series": ["Loss of Ph from MPh3 as a radical, in the gas", "Loss of X from BX3 as a radical, in the gas", "Loss of Ph from BPhZ2 as a radical, in the gas"], "method": {"program": "The DFT code, in Gaussian basis sets, with all electrons and scalar relativity (X2C).", "structures": "Shapes, conformers and spins were searched with the learned potential OrbMol-v2. The lowest few of each spin were then relaxed in PBE0-D3(BJ), which also gave the harmonic vibrations. That used x2c-TZVPPall on C and H, and the energies' basis on other atoms.", "energies": "Single points on those structures, each with a search for lower electronic states, in x2c-TZVPPall (quadruple zeta from K on) with added diffuse functions, and with no counterpoise correction. Open shells are unrestricted, and so is a singlet where that lowers it. Each species has the spin that is lowest in ωB97M-V, which is the main method. ωB97M(2) is a double hybrid.", "CCSD(T)": "On restricted Hartree–Fock orbitals, in x2c-TZVPPall, plus MP2's change on going to x2c-QZVPPall with added diffuse functions. Hf to Hg instead have cc-pwCVTZ-PP and cc-pwCVQZ-PP, with core potentials. The valence is correlated, with any shells just under it, and the rest is frozen. It isn't extrapolated to a complete basis.", "thermal_terms": "An ideal gas at 1 bar, of rigid rotors with PBE0-D3(BJ)'s unscaled harmonic vibrations. The entropy of modes under about 100 cm⁻¹ is damped by Grimme's formula. Only one conformer counts, so entropies and free energies of floppy molecules are rough. All the methods share these terms, and the spin–orbit shift.", "charges_and_bond_orders": "Intrinsic charges and spin populations come from the DFT code's own form of intrinsic atomic orbitals, and bond orders are Wiberg–Mayer indices in similar orbitals.", "spin_orbit_coupling": "Only degenerate radicals' first-order lowering is counted, from their PBE0 orbitals, or for a free atom from the DFT code's built-in PBE atom."}, "check_against_measurements": "This reaction counts as unchecked, as the check had too few cases like it. On 36 measured main-group bond enthalpies (nearly all to H, halogens or alkyls, and none of them to Ga or In), ωB97M-V is off by a mean of 10 kJ/mol (3.1%), and passes the marks that were set beforehand.", "check_of_the_search": "Of 139 random reactions that were searched again, with 2.5 times the effort and other random starts, 0 of 263 species and 2 of 32 saddles came out over 4 kJ/mol lower. The largest fall in a barrier was 41 kJ/mol (13%). The reaction enthalpies moved by a mean of 0.1 kJ/mol (0.04%). That leaves out 1 whose repeat hadn't ended.", "products_less_reactants": {"enthalpy_at_298_K_kJ_per_mol": {"ωB97M-V": 498.8, "PBE0-D3(BJ)": 474.3, "r²SCAN-D4": 450.0, "ωB97M(2)": 500.0, "CCSD(T)": 490.4}, "agreement": "The 5 values agree on its sign. They span 50 kJ/mol, or 10% of ωB97M-V's.", "its_parts_kJ_per_mol": {"ωB97M-V electronic energy": 513.1, "spin–orbit shift": 0.0, "PBE0-D3(BJ) zero-point energy": -16.1, "heating to 298 K": 1.8}, "PBE0-D3(BJ)_entropy_at_298_K_J_per_mol_K": 217, "ωB97M-V_Gibbs_energy_at_1_bar_kJ_per_mol": {"298 K": 434, "500 K": 388, "700 K": 343}, "D3(BJ)_dispersion's_part_of_PBE0's_value_kJ_per_mol": 21.4}, "the_broken_bond_in_PBE0-D3(BJ)": {"ligand": "Ph", "distances_Å": {"B–C": 1.558}, "bond_order": 1.02, "relaxed_force_constant_N_per_m": 383, "ligand's_intrinsic_charge_e": -0.08, "ligand's_Bader_charge_e": -0.67, "electronic_energy_to_part_the_unrelaxed_fragments_kJ_per_mol": 514, "their_relaxation_afterwards_kJ_per_mol": {"the rest": -9, "the ligand": -16}}, "ceilings_on_the_rate": {"method": "A rough ceiling, as no path was searched: the equilibrium constant, times the rate at which the two products would rejoin if every collision of hard spheres 5 Å across did so, and at most kT/h. A barrier to rejoining, a change of spin or the need to line up makes the real rate lower, perhaps by powers of ten. It's the forward rate alone, in the high-pressure limit, so a small molecule at a reactor's pressure can be far slower, and a surface far faster. The rates aren't checked against measurements, and an error of 10 kJ/mol changes one 8-fold at 300 °C. The methods share their entropies, whose error can be tenfold too, and isn't in the spread.", "200 °C": {"log10_of_the_rate_per_s": {"ωB97M-V": -33.8, "PBE0-D3(BJ)": -31.1, "r²SCAN-D4": -28.5, "ωB97M(2)": -34.0, "CCSD(T)": -32.9}, "spread_across_methods_in_powers_of_ten": 5.5, "in_ωB97M-V": {"set_by": "the products' parting", "ΔH_kJ_per_mol": 498, "log10_of_the_prefactor_of_exp(−ΔH/RT)_per_s": 21.1}}, "300 °C": {"log10_of_the_rate_per_s": {"ωB97M-V": -24.2, "PBE0-D3(BJ)": -22.0, "r²SCAN-D4": -19.8, "ωB97M(2)": -24.3, "CCSD(T)": -23.4}, "spread_across_methods_in_powers_of_ten": 4.6, "in_ωB97M-V": {"set_by": "the products' parting", "ΔH_kJ_per_mol": 497, "log10_of_the_prefactor_of_exp(−ΔH/RT)_per_s": 21.1}}, "400 °C": {"log10_of_the_rate_per_s": {"ωB97M-V": -17.4, "PBE0-D3(BJ)": -15.5, "r²SCAN-D4": -13.7, "ωB97M(2)": -17.5, "CCSD(T)": -16.8}, "spread_across_methods_in_powers_of_ten": 3.9, "in_ωB97M-V": {"set_by": "the products' parting", "ΔH_kJ_per_mol": 496, "log10_of_the_prefactor_of_exp(−ΔH/RT)_per_s": 21.1}}}, "species": [{"species": "BPh3", "name": "triphenylborane", "formula": "C18H15B", "spin": "singlet", "starts_relaxed": {"by the learned potential": 32, "by DFT, until clearly higher": 1}, "in_PBE0-D3(BJ)": {"bonds_to_the_centre": [{"ligand": "Ph", "count": 3, "distances_Å": {"B–C": 1.558}, "bond_order": 1.02, "relaxed_force_constant_N_per_m": 383, "ligand's_intrinsic_charge_e": -0.08}], "angles_degrees": {"C–B–C": [120]}, "centre's_charge_e": {"intrinsic": 0.25, "Bader": 2.01}, "dipole_moment_D": 0.0, "highest_filled_level_eV": -7.15, "orbital_gap_eV": 5.24, "zero_point_energy_kJ_per_mol": 731.5, "entropy_at_298_K_J_per_mol_K": 494, "strongest_harmonic_infrared_bands_[cm⁻¹,km/mol]": [[721, 132], [1288, 425], [1339, 94], [1661, 85], [3202, 77]], "atoms_Å": "B 0.000 0.000 0.000; C -1.364 -1.940 1.017; C -1.506 -3.249 1.447; C -0.423 -4.115 1.399; C 0.796 -3.670 0.905; C 0.922 -2.369 0.448; C -0.151 -1.468 0.499; H -2.213 -1.268 1.069; H -2.460 -3.595 1.827; H -0.527 -5.136 1.746; H 1.645 -4.342 0.871; H 1.874 -2.033 0.054; C -1.253 2.256 -0.035; C -1.981 3.267 0.571; C -2.252 3.205 1.931; C -1.806 2.122 2.675; C -1.105 1.100 2.057; C -0.804 1.144 0.689; H -1.037 2.318 -1.095; H -2.333 4.108 -0.014; H -2.810 4.000 2.410; H -2.011 2.073 3.738; H -0.770 0.253 2.644; C 1.643 1.543 -1.257; C 2.505 1.828 -2.303; C 2.674 0.910 -3.330; C 1.993 -0.298 -3.296; C 1.157 -0.590 -2.230; C 0.954 0.325 -1.188; H 1.509 2.271 -0.465; H 3.040 2.770 -2.324; H 3.338 1.136 -4.156; H 2.119 -1.015 -4.098; H 0.637 -1.540 -2.206"}}, {"species": "BPh2", "name": "diphenylboron", "formula": "C12H10B", "spin": "doublet", "⟨S²⟩_in_ωB97M-V": 0.753, "starts_relaxed": {"by the learned potential": 32, "by DFT, until clearly higher": 1}, "in_PBE0-D3(BJ)": {"bonds_to_the_centre": [{"ligand": "Ph", "count": 2, "distances_Å": {"B–C": 1.525}, "bond_order": 1.1, "relaxed_force_constant_N_per_m": 402, "ligand's_intrinsic_charge_e": -0.08}], "angles_degrees": {"C–B–C": [131]}, "centre's_charge_e": {"intrinsic": 0.15, "Bader": 1.42}, "centre's_intrinsic_spin_population": 0.91, "dipole_moment_D": 1.35, "highest_filled_level_eV": -4.98, "orbital_gap_eV": 2.83, "zero_point_energy_kJ_per_mol": 484.9, "entropy_at_298_K_J_per_mol_K": 423, "strongest_harmonic_infrared_bands_[cm⁻¹,km/mol]": [[290, 63], [713, 73], [767, 80], [1345, 186], [3203, 48]], "atoms_Å": "B 0.000 0.000 0.000; C -1.048 -2.311 0.322; C -2.093 -3.205 0.170; C -3.276 -2.793 -0.430; C -3.404 -1.492 -0.895; C -2.345 -0.609 -0.777; C -1.142 -0.997 -0.161; H -0.137 -2.623 0.819; H -1.996 -4.221 0.534; H -4.102 -3.488 -0.532; H -4.328 -1.171 -1.361; H -2.442 0.401 -1.158; C 1.061 2.308 -0.304; C 1.448 3.375 -1.095; C 1.255 3.324 -2.470; C 0.659 2.211 -3.048; C 0.239 1.161 -2.251; C 0.433 1.183 -0.859; H 1.240 2.334 0.765; H 1.916 4.243 -0.646; H 1.575 4.151 -3.092; H 0.514 2.170 -4.121; H -0.242 0.301 -2.705"}}, {"species": "Ph", "name": "phenyl radical", "formula": "C6H5", "smiles": "[c]1ccccc1", "spin": "doublet", "⟨S²⟩_in_ωB97M-V": 0.759}], "run_times": ["search over shapes, conformers and spins, with the learned potential OrbMol-v2, 3 runs (11 to 34 atoms): 17 to 117 s each on 4 vCPUs (AMD EPYC).", "PBE0-D3(BJ) relaxations and vibrations, in the DFT code (34 atoms): 268 s on 16 vCPUs (AMD EPYC).", "single points in four functionals, with PBE0's charges and bond orders, in the DFT code (34 atoms): 285 s on 16 vCPUs (AMD EPYC).", "PBE0-D3(BJ) relaxations and vibrations, in the DFT code (23 atoms): 290 s on 8 vCPUs (AMD EPYC).", "single points in four functionals, with PBE0's charges and bond orders, in the DFT code (23 atoms): 239 s on 8 vCPUs (AMD EPYC).", "PBE0-D3(BJ) relaxations and vibrations, in the DFT code (11 atoms): 28 s on 4 vCPUs (AMD EPYC).", "single points in four functionals, with PBE0's charges and bond orders, in the DFT code (11 atoms): 41 s on 4 vCPUs (AMD EPYC).", "CCSD(T) in a triple-zeta basis, and MP2 in a quadruple-zeta one, in the DFT code, 2 runs (23 to 34 atoms): 71 to 90 s each on one H200.", "CCSD(T) in a triple-zeta basis, and MP2 in a quadruple-zeta one, in the DFT code (11 atoms): 76 s on 16 vCPUs (AMD EPYC).", "PBE0-D3(BJ) single points of the two unrelaxed fragments, in the DFT code (23 atoms): 17 s on 8 vCPUs (AMD EPYC)."]}